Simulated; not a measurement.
{"formula": "SrAl2Si2", "space_group": "Pnma", "property": "relaxed structure and formation energy", "method": {"name": "r²SCAN", "program": "dft", "known_error": "On alloys and other crystals with few anions or none in our tests, it missed measured formation enthalpies by 0.05 eV per atom and volumes by 1.5% on average. Its competing phases and elements may have used any of our builds. Put on one zero, their energies agreed within 0.13 meV per atom in nine of ten, but about one magnetic run in fifty ended in another state."}, "notes": ["A learned potential took the relaxation's first steps, and DFT finished it. No distortion of lower symmetry was looked for, except any that an order of spins or orbitals brings, so the crystal may be unstable against one.", "The hull is built from a list of measured and predicted phases of these elements, in the same method. Most of those were relaxed by a learned potential and then loosely by DFT, which in a few left the potential's cell as it was.", "A label such as Al1 counts that element's sites, in the structure's order.", "The formation energy is relative to fcc Sr (ferromagnetic in r²SCAN, unlike the real metal; the moments lower that metal by about 8 meV per Sr atom), fcc Al and diamond Si."], "caution": "Some of these results are doubtful; see the notes after them.", "values": {"formation_energy_eV_per_atom": -0.326, "energy_above_hull_meV_per_atom": 31, "cohesive_energy_eV_per_atom": 3.99, "band_gap_eV": 0.0, "states_at_fermi_level_per_eV_per_atom": 0.06, "unenhanced_sommerfeld_coefficient_mJ_per_K2_per_mol_of_atoms": 0.14, "density_g_per_cm3": 2.95, "volume_Å3_per_atom": 22.24, "magnetic_order": "none", "dimensions_of_bonding": 3, "is_polar": false, "nearest_neighbours_Å": {"Al–Si": 2.48, "Sr–Si": 3.19}, "neighbours": {"Sr": "7 Si at 3.19 to 3.52 Å and 9 Al at 3.31 to 3.76 Å", "Al1": "4 Si (1 at 2.50, 2 at 2.52 and 1 at 2.54 Å), 2 Al at 3.00 Å and 4 Sr (1 at 3.31, 2 at 3.55 and 1 at 3.75 Å)", "Al2": "4 Si (2 at 2.48, 1 at 2.51 and 1 at 2.55 Å), 2 Al at 3.30 Å and 5 Sr (2 at 3.67, 2 at 3.68 and 1 at 3.76 Å)", "Si1": "4 Al (1 at 2.51, 2 at 2.52 and 1 at 2.54 Å) and 4 Sr (2 at 3.42 and 2 at 3.52 Å)", "Si2": "4 Al (2 at 2.48, 1 at 2.50 and 1 at 2.55 Å) and 3 Sr (1 at 3.19 and 2 at 3.26 Å)"}, "shortest_distances_of_other_pairs_Å": {"Si–Si": 3.8}, "lowest_mixture_of_other_formulas": [{"formula": "SrAlSi2", "space_group": "P-3m1", "share_of_atoms": 0.8, "formation_energy_eV_per_atom": -0.369, "structure_is_from": "Alexandria"}, {"formula": "Al", "share_of_atoms": 0.2}], "energy_above_that_mixture_meV_per_atom": -31}, "structure": {"cell": {"a": 10.018, "b": 4.133, "c": 10.744}, "sites": [["Sr", "4c", 0.2498, 0.25, 0.1801], ["Al", "4c", 0.404, 0.25, 0.453], ["Al", "4c", 0.4564, 0.25, 0.8877], ["Si", "4c", 0.0219, 0.25, 0.8376], ["Si", "4c", 0.1543, 0.25, 0.4636]], "relaxed_in": "r²SCAN", "before_relaxation": {"source": "a guess, made by putting other elements into another crystal's structure, and relaxing or resizing it with learned potentials", "space_group": "Pnma", "cell": {"a": 9.985, "b": 4.146, "c": 10.721}, "sites": [["Sr", "4c", 0.2478, 0.25, 0.1779], ["Al", "4c", 0.4025, 0.25, 0.4529], ["Al", "4c", 0.4562, 0.25, 0.885], ["Si", "4c", 0.0251, 0.25, 0.8394], ["Si", "4c", 0.1515, 0.25, 0.4621]]}}, "notes_on_the_results": {"notes": ["The states at the Fermi level are averaged over about 0.1 eV. Its bands overlap so little that this average may be what gives it most of them, so they and the Sommerfeld coefficient are only rough.", "The crystal lies 31 meV per atom above another structure of this formula, one from the Materials Project in space group P-3m1. That structure has a formation energy of −0.357 eV per atom and 22.6 Å³ per atom, and is listed with 5 atoms in its primitive cell. On its own mesh of k-points, that structure's gap is zero in r²SCAN. The Materials Project or the COD lists a sample in that space group.", "The relaxed crystal is itself among the listed phases, one built by analogy with a form of BaAl₂Si₂.", "No moments survive from a start with parallel spins.", "It has no gap, as the valence and conduction bands overlap, by at least 0.17 eV.", "Its bands, in r²SCAN, touch or overlap only slightly, and that functional can close a real gap."]}, "run_times": {"relaxation_and_ground_state": ["The learned potential PET-MAD, first guess at the structure, which DFT may not use (20 atoms): 11 s on 4 vCPUs (Intel Xeon).", "r²SCAN single point, 2 runs (20 atoms): 13 s (84 k-points, light settings) and 16 s (24 k-points, spin-polarised) on 4 vCPUs (AMD EPYC).", "r²SCAN single point, 2 runs (20 atoms): 7 s (84 k-points, spin-polarised, light settings) and 10 s (216 k-points) on 16 vCPUs (AMD EPYC).", "r²SCAN relaxation (20 atoms, 84 k-points, 5 steps): 14 s on 16 vCPUs (AMD EPYC).", "r²SCAN single point with band energies, 3 runs (20 atoms, 108 k-points): from 9 s (bands at 17 k-points) to 11 s (bands at 27 k-points) on 16 vCPUs (AMD EPYC), summing to 31 s.", "Together these used 19 vCPU-minutes."]}}